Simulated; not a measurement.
{"material": "amorphous SiO₂/largely crystalline HfO₂ with an oxide layer of 50% Dy and 50% Zr, at 10.9×10¹⁴ cations/cm²", "family": "thinner and thicker dipole layers between amorphous silica and largely crystalline hafnia", "design": {"dopant": "Dy", "codopant": "Zr", "share": 50, "cations": 12}, "added_cations_1e14_per_cm2": {"Dy": 5.44, "Zr": 5.44}, "method": "Learned potentials made this structure. NEP89 quenched the two films, and PET-MAD relaxed them, and then, with every mass set to 25 u, melted the middle of the stack at 5000 K, held it at 3200 K for 4.5 ps, cooled it to 1400 K in 9 ps and then to 100 K, and relaxed it. r²SCAN in our DFT code at 500 eV (PAW, Γ point, dipole correction) then relaxed it for up to 12 steps, towards 0.12 eV/Å. Atoms tagged 0 stayed where the potentials put them, and those tagged 2 moved as one body. The undoped stacks' and crystalline oxides' values were calculated beforehand in our DFT code, with the same PAW files. A threshold shift is the vacuum step of a blank, which is the same stack with a layer of HfO₂, less this stack's. The learned potential is poor for open 4f shells, so it melted Y in place of Dy, and only the DFT relaxation tells the two apart. There Dy is trivalent, with its 4f electrons held in the core, so their levels are left out of the gap. The blank's layer has as many cations as this one. What HSE06 adds to the blank is taken from a blank with eight. No cell was tested for whether bonds still join the silica to the hafnia.", "check_against_measurements": "At this dose the method failed its check. With La, Al and Y, mean shifts from the blank were 0.37 V off, where predicting no shift gives 0.29, though the three came out in the measured order. From the stack with no layer, which wasn't the check's zero, they were 0.20 V off. The measured values were interpolated or scaled from other doses, and the other elements and quantities are unchecked at this one. Measured with Dy alone, in other stacks: about −0.25 V from a 1 nm cap, of which an unknown share reached the interface (Van Elshocht et al., Journal of Vacuum Science and Technology B 27, 209, 2009). No measured shift was compared for Zr.", "limits": "There is no silicon channel, gate metal or fixed charge, and the layer was put at the interface by hand. The potentials have no explicit long-range electrostatics. PET-MAD's energies favour large dipoles more than r²SCAN's do, so it probably exaggerates differences between layers. The slab's free faces can set its gap. The melt's height is fixed by an assumed volume for each oxide, which the added thickness mostly repeats.", "note": "This is one small glass. Its step scatters from glass to glass by 0.6 to 1.2 V, depending on the layer, so only the mean of many is a prediction. A state's shares are as our DFT code divides it among the atoms, and another division would give other shares.", "caution": "Some of these results are doubtful; see the notes after them.", "zero_of_the_shifts": "The blank only adds HfO₂ to HfO₂, which should shift nothing, yet its vacuum step lies 0.41 ± 0.05 V from that of the stack with no layer, for an unknown cause. So the zero of these shifts is unsure by about that much, and those from the blank were mostly more negative than the measured ones. This layer's mean shift is negative from the blank and positive from the stack with no layer, so the calculation doesn't show which way it moves a threshold.", "threshold_shift_of_all_cells_V": {"mean": -0.297, "standard_error": 0.068, "cells": 128, "mean_from_the_stack_with_no_layer": 0.113}, "r2SCAN": {"vacuum_step_hafnia_less_silica_eV": -2.014, "slab_gap_eV": 4.087, "highest_filled_state_shares": {"Si": 0.03, "O": 0.95, "Hf": 0.0, "Zr": 0.0, "Dy": 0.01}, "lowest_empty_state_shares": {"Si": 0.0, "O": 0.41, "Hf": 0.59, "Zr": 0.0, "Dy": 0.0}, "threshold_shift_V": 0.327, "largest_force_left_eV_per_angstrom": 0.106, "dopants": {"Dy": {"effective_coordination_number": 5.6, "oxygen_bond_angstrom": 2.281, "share_of_its_oxygens_on_Si": 0.31, "share_of_its_oxygens_on_Hf": 0.55}, "Zr": {"effective_coordination_number": 5.36, "oxygen_bond_angstrom": 2.09, "share_of_its_oxygens_on_Si": 0.31, "share_of_its_oxygens_on_Hf": 0.46}}, "Si_O_Si_bridges": 42, "oxygens_on_one_Si": 12, "O_O_bonds": 0}, "structure_from_the_learned_potentials": {"cell_angstrom": [10.5, 10.5, 30.0], "elements": "Si O Si O O O O O O Si O O O O Si Si O Si O Si O O O O Si O Si Si O O Si O O Si Si Si O O O Si O Si O O O Si Si Si Si O O O O O O O O O O O Si Si O O Si O O Si O O O O Hf O O O O O O O O O O O Hf Hf Hf O Hf O O O O O Hf Hf O O Hf O Hf O O O Hf O O O O Hf Hf O O Hf O O O O Hf Hf O O Hf Hf O O Hf O O Hf O O O Hf Hf O O O Hf O Hf O Hf O O Zr O O O Dy O O O Dy O O Dy Dy O O O O O O Dy Zr Zr O Zr O O O Dy O Zr O Zr", "tags": "111010101100101011100001100001100000100110101101111001101110001000011100111121222112111212221112212122221211222122212111211211122111122112212222111111111111111111111111111111111", "positions_angstrom": [[2.17, 0.593, 13.244], [10.417, 0.738, 10.134], [2.697, 8.698, 11.501], [9.895, 1.526, 6.072], [5.306, 3.762, 12.653], [2.95, 8.216, 5.35], [2.1, 10.153, 11.936], [3.954, 6.67, 8.774], [8.488, 1.15, 11.92], [9.251, 0.036, 11.024], [7.539, 0.433, 5.303], [5.524, 9.154, 5.275], [3.277, 8.943, 10.002], [8.316, 4.594, 7.715], [10.18, 8.708, 13.63], [4.426, 3.384, 8.598], [4.145, 0.3, 17.441], [7.238, 4.503, 8.932], [1.736, 2.516, 10.381], [0.412, 2.685, 6.615], [1.203, 8.597, 7.261], [1.874, 0.763, 8.239], [1.94, 2.366, 6.198], [7.241, 6.006, 9.533], [7.554, 7.361, 13.302], [10.326, 4.081, 6.05], [7.068, 9.426, 5.745], [8.041, 10.284, 8.344], [0.317, 2.795, 8.244], [5.73, 8.138, 9.764], [1.915, 3.158, 11.852], [9.375, 7.399, 7.295], [2.1, 6.208, 6.844], [9.219, 7.242, 5.678], [4.06, 9.236, 6.004], [2.875, 1.327, 7.049], [2.873, 4.476, 11.728], [3.12, 4.274, 8.269], [8.546, 5.795, 5.352], [6.309, 6.837, 10.537], [6.923, 8.558, 14.108], [1.636, 7.568, 6.071], [9.252, 7.317, 13.456], [5.764, 4.244, 8.244], [7.43, 3.486, 10.213], [4.457, 4.394, 11.418], [8.265, 1.59, 6.18], [4.312, 8.22, 9.004], [0.57, 6.798, 10.407], [4.599, 3.207, 10.244], [8.021, 10.12, 9.964], [0.289, 7.352, 5.145], [3.415, 0.221, 6.005], [10.05, 5.836, 11.123], [1.576, 7.539, 11.445], [9.588, 9.929, 8.009], [5.121, 5.825, 11.075], [2.723, 2.073, 12.795], [9.809, 9.496, 12.169], [7.849, 1.303, 7.759], [10.303, 8.498, 8.058], [2.657, 5.803, 8.318], [1.448, 5.951, 9.343], [7.112, 9.356, 7.377], [8.732, 4.411, 6.171], [4.313, 8.902, 7.555], [8.168, 8.371, 5.143], [0.93, 1.665, 9.265], [0.546, 3.473, 12.665], [10.398, 8.051, 9.594], [4.19, 2.051, 7.695], [7.878, 3.098, 5.679], [0.989, 7.621, 17.929], [0.583, 6.021, 21.244], [0.684, 8.613, 20.745], [9.873, 6.744, 19.079], [0.729, 4.433, 24.856], [0.182, 9.349, 17.401], [4.231, 4.433, 24.856], [0.73, 9.682, 24.856], [9.482, 2.024, 22.846], [4.275, 1.19, 21.144], [4.962, 6.745, 18.482], [7.73, 9.681, 24.855], [0.381, 0.789, 17.494], [3.454, 2.143, 17.493], [6.468, 10.131, 19.816], [4.232, 9.682, 24.856], [2.408, 1.843, 20.647], [5.981, 9.999, 23.036], [5.979, 2.026, 22.847], [9.482, 9.998, 23.035], [7.645, 0.833, 21.199], [6.326, 1.664, 19.07], [2.221, 7.308, 20.714], [2.48, 8.531, 24.427], [4.227, 7.242, 24.794], [7.383, 4.076, 16.245], [9.482, 3.282, 24.429], [2.157, 6.006, 19.102], [4.231, 5.867, 23.326], [7.733, 4.432, 24.857], [7.733, 7.24, 24.796], [4.232, 1.992, 24.803], [9.459, 7.74, 20.81], [2.48, 4.751, 23.038], [1.896, 1.117, 18.816], [3.388, 3.109, 19.403], [9.482, 4.746, 23.034], [5.981, 3.281, 24.43], [9.482, 8.531, 24.427], [9.352, 1.171, 18.757], [0.731, 7.24, 24.8], [4.232, 0.62, 23.33], [2.475, 7.277, 22.842], [9.203, 4.138, 18.276], [0.732, 1.991, 24.802], [4.018, 6.196, 21.103], [9.639, 4.785, 20.126], [9.123, 5.241, 16.594], [2.483, 2.029, 22.848], [8.204, 3.329, 20.684], [9.547, 1.714, 20.711], [2.481, 3.283, 24.431], [1.774, 2.009, 16.433], [0.742, 0.764, 21.261], [3.975, 5.09, 19.191], [5.982, 4.749, 23.038], [5.982, 7.275, 22.844], [6.248, 2.681, 20.779], [7.737, 8.68, 20.442], [4.959, 8.949, 20.1], [8.118, 6.019, 21.086], [7.732, 0.617, 23.329], [0.73, 5.868, 23.326], [5.713, 4.447, 20.099], [2.227, 4.17, 14.86], [7.731, 1.99, 24.798], [0.732, 0.619, 23.33], [2.58, 8.478, 19.021], [7.733, 5.866, 23.327], [9.484, 7.274, 22.844], [5.981, 8.532, 24.426], [2.482, 10.003, 23.039], [9.69, 1.825, 16.066], [4.325, 8.72, 17.905], [3.266, 10.481, 14.312], [4.082, 6.254, 14.851], [6.459, 9.319, 18.032], [9.296, 4.948, 12.863], [7.149, 0.64, 15.934], [4.791, 2.385, 15.843], [8.223, 6.904, 16.621], [6.099, 6.973, 20.46], [7.89, 3.216, 13.315], [0.413, 3.231, 20.477], [5.815, 4.499, 14.765], [8.544, 0.951, 14.193], [7.245, 5.84, 13.781], [7.222, 7.416, 11.722], [0.665, 6.011, 16.704], [0.718, 0.963, 13.899], [6.18, 1.087, 13.43], [3.78, 8.252, 12.617], [7.794, 2.295, 17.404], [5.204, 0.579, 15.128], [6.838, 2.444, 11.922], [3.796, 4.372, 17.254], [2.657, 5.558, 16.123], [4.916, 8.987, 15.772], [9.362, 9.528, 14.79], [9.909, 4.393, 14.924], [7.568, 8.822, 16.157], [1.22, 8.417, 14.06], [3.37, 8.255, 14.566], [2.676, 7.711, 16.589], [0.759, 2.885, 14.78]]}, "structure_after_r2SCAN": {"cell_angstrom": [10.5, 10.5, 30.0], "elements": "Si O Si O O O O O O Si O O O O Si Si O Si O Si O O O O Si O Si Si O O Si O O Si Si Si O O O Si O Si O O O Si Si Si Si O O O O O O O O O O O Si Si O O Si O O Si O O O O Hf O O O O O O O O O O O Hf Hf Hf O Hf O O O O O Hf Hf O O Hf O Hf O O O Hf O O O O Hf Hf O O Hf O O O O Hf Hf O O Hf Hf O O Hf O O Hf O O O Hf Hf O O O Hf O Hf O Hf O O Zr O O O Dy O O O Dy O O Dy Dy O O O O O O Dy Zr Zr O Zr O O O Dy O Zr O Zr", "tags": "111010101100101011100001100001100000100110101101111001101110001000011100111121222112111212221112212122221211222122212111211211122111122112212222111111111111111111111111111111111", "positions_angstrom": [[2.051, 0.781, 13.178], [10.372, 0.798, 10.117], [2.626, 8.855, 11.444], [9.895, 1.526, 6.072], [5.254, 3.912, 12.667], [2.95, 8.216, 5.35], [2.032, 10.33, 11.868], [3.954, 6.67, 8.774], [8.384, 1.205, 11.834], [9.193, 0.095, 10.986], [7.539, 0.433, 5.303], [5.524, 9.154, 5.275], [3.173, 9.005, 9.922], [8.316, 4.594, 7.715], [10.11, 8.827, 13.592], [4.426, 3.384, 8.598], [4.112, 0.755, 17.254], [7.224, 4.594, 8.909], [1.763, 2.531, 10.336], [0.412, 2.685, 6.615], [1.203, 8.597, 7.261], [1.874, 0.763, 8.239], [1.94, 2.366, 6.198], [7.163, 6.142, 9.377], [7.514, 7.442, 13.26], [10.326, 4.081, 6.05], [7.068, 9.426, 5.745], [8.041, 10.284, 8.344], [0.317, 2.795, 8.244], [5.65, 8.238, 9.819], [1.863, 3.306, 11.737], [9.375, 7.399, 7.295], [2.1, 6.208, 6.844], [9.219, 7.242, 5.678], [4.06, 9.236, 6.004], [2.875, 1.327, 7.049], [2.848, 4.596, 11.597], [3.12, 4.274, 8.269], [8.546, 5.795, 5.352], [6.292, 6.911, 10.478], [6.799, 8.64, 13.975], [1.636, 7.568, 6.071], [9.207, 7.419, 13.44], [5.764, 4.244, 8.244], [7.442, 3.681, 10.255], [4.445, 4.48, 11.384], [8.265, 1.59, 6.18], [4.256, 8.24, 9.005], [0.596, 6.876, 10.4], [4.622, 3.24, 10.258], [7.991, 10.097, 9.95], [0.289, 7.352, 5.145], [3.415, 0.221, 6.005], [10.015, 5.942, 11.035], [1.566, 7.635, 11.461], [9.588, 9.929, 8.009], [5.127, 5.893, 11.031], [2.61, 2.284, 12.797], [9.773, 9.58, 12.124], [7.849, 1.303, 7.759], [10.303, 8.498, 8.058], [2.657, 5.803, 8.318], [1.472, 6.001, 9.359], [7.112, 9.356, 7.377], [8.732, 4.411, 6.171], [4.313, 8.902, 7.555], [8.168, 8.371, 5.143], [0.924, 1.669, 9.25], [0.475, 3.652, 12.495], [10.433, 8.126, 9.597], [4.19, 2.051, 7.695], [7.878, 3.098, 5.679], [0.927, 8.065, 17.672], [0.565, 6.588, 21.039], [0.672, 9.184, 20.679], [9.882, 7.333, 18.908], [0.71, 5.036, 24.65], [0.194, 9.839, 17.212], [4.211, 5.036, 24.65], [0.711, 10.285, 24.651], [9.463, 2.627, 22.641], [4.272, 1.698, 20.951], [4.952, 7.26, 18.295], [7.711, 10.284, 24.65], [0.383, 1.25, 17.357], [3.443, 2.603, 17.344], [6.367, 10.666, 19.686], [4.212, 10.285, 24.65], [2.406, 2.376, 20.463], [5.962, 10.602, 22.831], [5.96, 2.629, 22.641], [9.462, 10.602, 22.83], [7.613, 1.436, 20.999], [6.266, 2.194, 18.873], [2.186, 7.859, 20.501], [2.46, 9.134, 24.221], [4.208, 7.845, 24.588], [7.268, 4.44, 16.149], [9.462, 3.885, 24.223], [2.133, 6.51, 18.872], [4.212, 6.47, 23.12], [7.713, 5.036, 24.651], [7.714, 7.843, 24.591], [4.213, 2.595, 24.598], [9.439, 8.335, 20.62], [2.461, 5.354, 22.832], [1.925, 1.624, 18.654], [3.394, 3.636, 19.239], [9.462, 5.349, 22.828], [5.962, 3.885, 24.224], [9.462, 9.134, 24.222], [9.347, 1.668, 18.597], [0.711, 7.843, 24.595], [4.213, 1.223, 23.125], [2.456, 7.88, 22.637], [9.227, 4.664, 18.042], [0.712, 2.594, 24.596], [3.981, 6.733, 20.902], [9.626, 5.366, 19.878], [8.988, 5.618, 16.316], [2.463, 2.632, 22.643], [8.18, 3.919, 20.449], [9.525, 2.313, 20.511], [2.461, 3.887, 24.225], [1.774, 2.422, 16.267], [0.71, 1.363, 21.066], [3.956, 5.611, 18.989], [5.963, 5.352, 22.833], [5.962, 7.878, 22.639], [6.25, 3.251, 20.561], [7.684, 9.26, 20.299], [4.868, 9.443, 19.945], [8.113, 6.609, 20.882], [7.713, 1.22, 23.123], [0.711, 6.472, 23.121], [5.71, 5.028, 19.902], [2.183, 4.545, 14.679], [7.711, 2.593, 24.593], [0.713, 1.222, 23.124], [2.483, 8.995, 18.811], [7.714, 6.469, 23.121], [9.465, 7.878, 22.639], [5.961, 9.135, 24.221], [2.462, 10.606, 22.834], [9.68, 2.17, 15.906], [4.27, 9.193, 17.77], [3.155, 10.738, 14.268], [4.032, 6.593, 14.744], [6.399, 9.834, 17.92], [9.136, 5.042, 12.682], [7.114, 1.004, 15.739], [4.748, 2.789, 15.68], [8.151, 7.296, 16.561], [6.076, 7.494, 20.27], [7.89, 3.256, 13.24], [0.386, 3.818, 20.244], [5.567, 4.807, 14.766], [8.647, 1.167, 14.079], [7.214, 5.941, 13.801], [7.279, 7.37, 11.659], [0.553, 6.455, 16.474], [0.595, 1.173, 13.813], [5.992, 1.217, 13.264], [3.765, 8.503, 12.527], [7.754, 2.632, 17.181], [5.124, 0.936, 15.018], [6.754, 2.544, 11.877], [3.788, 4.834, 17.052], [2.521, 5.941, 15.95], [4.934, 9.359, 15.67], [9.25, 9.67, 14.704], [9.884, 4.68, 14.724], [7.382, 9.141, 15.996], [1.167, 8.62, 14.005], [3.372, 8.567, 14.459], [2.659, 8.099, 16.434], [0.743, 3.211, 14.594]]}, "notes_on_the_results": {"known_limit": "Where our DFT code holds a lanthanide's 4f shell in the core, it uses pslibrary's PAW files with an added f projector. That projector was set by agreement with VASP, so a repeat in VASP isn't wholly independent. "}, "run_times": ["melt and quench of 2 cells with the learned potential PET-MAD, 64 runs (177 atoms): 2,281 to 5,021 s each on 4 vCPUs (AMD EPYC, Intel Xeon).", "r²SCAN relaxation in our DFT code, 128 runs (177 atoms): 111 to 1,542 s each on 16 vCPUs (AMD EPYC, Intel Xeon).", "HSE06 single point in our DFT code, 4 runs (177 atoms): 526 to 774 s each on 16 vCPUs (AMD EPYC)."]}